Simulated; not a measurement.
{"film": "amorphous Al₂SiO₅", "guest": "Ta", "charge": "+3", "method": "Plane-wave PAW DFT in our DFT code, at Γ, in fixed periodic cells with one added atom of the guest. Many starts were proposed by a learned potential, and r²SCAN found every structure here, with a cutoff of 330 eV, coarse grids and a held total spin. Energies are single points at those structures, with a free spin and the program's search for lower electronic states, in r²SCAN, r²SCAN+rVV10 and PBEsol at 570 eV, and in HSE06 and DD-PBE0 at 510 eV. (The cutoffs are smooth, and the program's warnings quote their upper ends, 10% higher.) Another method may prefer another site, spin or path than r²SCAN's. DD-PBE0 is PBE0 with 1/ε∞ of exact exchange, here 0.39. A full shell with a wide gap was tested for a magnetic state only in r²SCAN. There is no spin–orbit coupling, and no thermal or zero-point term. A cell's highest filled and lowest empty Kohn–Sham levels are given where they lie at the guest, shifted for its images, which can put them outside the gap.", "cells": "The film is modelled by 6 periodic cells, with no surface, which were chosen from 8 for a low energy, a wide gap and few dangling bonds. First the learned potential PET-MAD-S 1.6 quenched them from the melt at a median rate of about 70 K/ps, with springs to keep hot anions from pairing. r²SCAN, in an earlier build of our DFT code, then aged each by keeping whichever of over 100 local disturbances lowered it, and r²SCAN+rVV10 relaxed it to zero stress. This record uses 2 of them.", "check_against_measurements": "This film and charge haven't been checked. In the method's main check, which it missed, singly charged ions' barriers in SiO₂ and As₂Se₃ were about a quarter too low. Six looser comparisons were from 56% too low to 31% too high, and four disputed or doubtful measurements were missed by factors of 2 to 9.", "known_errors": "Cells' barriers scatter by a median 21% of their mean. A missed chain leaves a barrier too high, and a missed site too low. Searched twice as hard from another seed, 11 barriers under 2.8 eV moved by a mean of 7% (37% at worst). Higher ones are usually too high: 11 moved by a mean of 12% (39% at worst), mostly downwards. The RPA, at r²SCAN's structures, differed from 113 full shells' barriers by a mean of 4%, and VASP's r²SCAN from 14 barriers by 1%. In cells four times as large, 9 barriers at charge +1 moved by a mean of 1.4%, and 3 other saddles weren't found again. Real films have rarer and deeper traps, and other defects, than a few small cells do.", "film_alone": {"atoms_in_a_cell": {"Al": 28, "O": 70, "Si": 14}, "density_g_per_cm3": 2.85, "r²SCAN_permittivity_at_Γ_as_a_median_of_three_cells": {"static": 6.53, "optical": 2.55}, "gap_at_Γ_eV": {"r²SCAN": 4.64, "r²SCAN+rVV10": 4.55, "PBEsol": 3.92, "HSE06": 5.75, "DD-PBE0": 7.94}}, "definitions": "A cell's barrier is the highest top on the lowest chain of hops found that takes the guest from its lowest site to a site at least 10 Å away, and counts from the lowest site. The search, in r²SCAN, pulled the guest from the low sites in many directions, ran elastic bands between some of them, converged the saddles that mattered, and relaxed to both sides of each. The other methods were run only at the first site and r²SCAN's one or two highest tops, so they can miss their own highest. It's that atom's own barrier, with no field and no other defect. The charge is the whole cell's, and the barrier has no correction for its images. The film's strain energy is that of its atoms as they stand, with the guest taken away, over the untouched film. Its lasting change compares the last site with the first, each emptied and relaxed. Two of the film's atoms count as bonded up to 0.33 Å over their covalent radii's sum, unless both are Si, Ge, B or P and they share two or more N, O or C neighbours. A bond is listed as broken or made only if their distance also changes by over 0.5 Å, and a metal's contacts with metals, Si or Ge aren't listed.", "this_charge's_mean_energy_over_the_stablest_at_mid-gap_eV": {"r²SCAN": 0.16, "HSE06": 0.0}, "methods_spread_percent_of_r²SCAN's": 8, "methods_agree_on_the_cells'_order": true, "rates": {"about": "log₁₀ of the rate a second of such a move, from each method's mean barrier, with an assumed prefactor of 10¹³ a second, no field, and the film and the charge unchanged. An error of 0.2 eV is 1.5 powers of ten at 400 °C.", "100 °C": {"r²SCAN": -42.6, "r²SCAN+rVV10": -42.6, "PBEsol": -39.3, "HSE06": -42.4, "DD-PBE0": -43.7, "r²SCAN's_slowest_and_fastest_cells": [-44.8, -40.4]}, "400 °C": {"r²SCAN": -17.8, "r²SCAN+rVV10": -17.8, "PBEsol": -16.0, "HSE06": -17.7, "DD-PBE0": -18.4, "r²SCAN's_slowest_and_fastest_cells": [-19.1, -16.6]}}, "by_cell": {"cell 1": {"search": "3 paths that a learned potential proposed, 243 pulls (9 of them drawing together atoms of the film that had lost a bond) and 11 bands met 142 sites and 18 converged saddles, in 11,030 force calls, of which the last 7,319 gained little or nothing.", "r²SCAN": {"first_site": {"film's_bonds_changed": {"broken": {"Al–O": 7}, "made": {"Al–O": 4, "Si–O": 1}}, "neighbours_Å": "O 2.03, O 2.11, O 2.16, O 2.17, O 2.27", "guest's_Bader_charge_e": 2.1, "cell's_moment_μB": 2.0, "guest's_Hirshfeld_moment_μB": 1.58, "highest_filled_level": {"over_the_film's_valence_edge_eV": 1.68, "share_on_the_guest": 0.71}, "lowest_empty_level": {"over_the_film's_valence_edge_eV": 3.09, "share_on_the_guest": 0.69}, "film's_strain_energy_eV": 6.44, "atoms_within_3.6_Å_of_the_guest_xyz": "O 0.67 -1.87 -0.41; O 1.56 -0.27 1.40; O -0.47 1.57 1.41; O 0.05 1.96 -0.93; O -1.10 0.08 -1.99; Si -0.26 1.44 -2.47; Al 0.44 2.90 0.53; O -0.06 -2.27 2.02; Al 1.58 -2.36 1.14; O 1.08 0.85 -3.04; O 2.16 2.47 0.77; O -2.50 -1.12 2.07; Al 2.87 1.03 1.59; Al 1.21 -2.65 -1.87; Si -0.56 1.62 3.09"}, "highest_top": {"distance_from_the_lowest_site_Å": 3.1, "film's_bonds_changed_since_then": {"broken": {"Al–O": 4}, "made": {"Al–O": 5}}, "neighbours_Å": "O 2.02, O 2.11, O 2.12, O 2.14, O 2.48, O 2.84, O 2.94", "guest's_Bader_charge_e": 2.08, "cell's_moment_μB": 2.0, "guest's_Hirshfeld_moment_μB": 1.47, "highest_filled_level": {"over_the_film's_valence_edge_eV": 0.41, "share_on_the_guest": 0.68}, "lowest_empty_level": {"over_the_film's_valence_edge_eV": 1.54, "share_on_the_guest": 0.7}, "film's_strain_energy_eV": 5.98, "atoms_within_3.6_Å_of_the_guest_xyz": "O 0.68 -1.76 -0.71; O 1.49 1.05 1.06; O -1.72 -1.10 -0.57; O -0.82 1.91 0.51; O 0.90 1.97 -1.21; Si 0.81 2.34 0.36; Si -0.78 -2.51 -0.85; Al 2.78 -0.20 0.53; O -0.10 -0.99 2.66; O 2.61 -0.06 -1.36; Si -2.86 -0.23 -1.41; Al -2.10 2.66 -0.61; O -1.06 -3.24 0.57; Si 1.28 -1.86 2.69; O -3.23 1.21 -0.74; O 2.53 -0.82 2.36"}, "hops": [{"top_eV": 4.28, "neighbours_at_the_top_Å": "O 2.02, O 2.11, O 2.12, O 2.14, O 2.48, O 2.84, O 2.94", "next_site_eV": 1.13, "neighbours_there_Å": "O 2.09, O 2.14, O 2.14, O 2.19, O 2.27, O 2.50, O 2.95", "guest_moves_Å": 4.7, "film's_largest_move_Å": 1.4, "lesser_sites_passed": 2}, {"top_eV": 1.56, "neighbours_at_the_top_Å": "O 2.05, O 2.07, O 2.09, O 2.15, O 2.72", "next_site_eV": 0.86, "neighbours_there_Å": "O 2.10, O 2.12, O 2.17, O 2.23, O 2.25, O 2.31", "guest_moves_Å": 1.3, "film's_largest_move_Å": 1.1, "lesser_sites_passed": 1}, {"top_eV": 1.85, "neighbours_at_the_top_Å": "O 2.11, O 2.13, O 2.15, O 2.20, O 2.27, O 2.28", "next_site_eV": 1.17, "neighbours_there_Å": "O 2.12, O 2.14, O 2.17, O 2.22, O 2.25, O 2.27", "guest_moves_Å": 0.1, "film's_largest_move_Å": 1.5}, {"top_eV": 2.85, "neighbours_at_the_top_Å": "O 2.01, O 2.05, O 2.07, O 2.11, O 2.59, O 2.79, O 2.89", "next_site_eV": 1.2, "neighbours_there_Å": "O 2.09, O 2.09, O 2.15, O 2.17, O 2.21, O 2.32", "guest_moves_Å": 3.2, "film's_largest_move_Å": 1.0, "lesser_sites_passed": 2}, {"top_eV": 1.71, "neighbours_at_the_top_Å": "O 2.00, O 2.13, O 2.15, O 2.17, O 2.33, O 2.60, O 2.76", "next_site_eV": 1.18, "neighbours_there_Å": "O 2.11, O 2.11, O 2.23, O 2.23, O 2.25, O 2.39, O 2.44", "guest_moves_Å": 0.6, "film's_largest_move_Å": 0.9}, {"top_eV": 2.5, "neighbours_at_the_top_Å": "O 2.01, O 2.01, O 2.16, O 2.30, O 2.61", "next_site_eV": 1.76, "neighbours_there_Å": "O 1.90, O 2.06, O 2.09, O 2.21, O 2.53, O 2.57", "guest_moves_Å": 2.7, "film's_largest_move_Å": 0.7, "lesser_sites_passed": 1}], "film's_bonds_changed_at_the_end": {"broken": {"Al–O": 5, "Si–O": 1}, "made": {"Al–O": 5}}, "lasting_change_in_the_film_eV": -0.97}}, "cell 2": {"search": "9 paths that a learned potential proposed, 314 pulls and 11 bands met 221 sites and 46 converged saddles, in 17,604 force calls, of which the last 4,401 gained little or nothing.", "r²SCAN": {"lowest_site": {"film's_bonds_changed": {"broken": {"Al–O": 5}, "made": {"Al–O": 2}}, "neighbours_Å": "O 1.89, O 1.95, O 1.95, O 2.12, Al 2.74, O 2.94", "guest's_Bader_charge_e": 1.94, "cell's_moment_μB": 0, "highest_filled_level": {"over_the_film's_valence_edge_eV": -0.83, "share_on_the_guest": 0.4}, "lowest_empty_level": {"over_the_film's_valence_edge_eV": 2.13, "share_on_the_guest": 0.65}, "film's_strain_energy_eV": 10.24, "atoms_within_3.6_Å_of_the_guest_xyz": "O -1.80 0.22 -0.52; O 1.69 0.73 -0.64; O 0.60 -1.61 0.93; O -0.15 2.11 -0.12; Al -0.06 -1.02 -2.54; O -1.41 -0.87 2.43; Al 1.60 2.49 -0.19; Si -2.68 -0.69 -1.55; Al 3.21 -0.25 -0.69; O 0.05 1.34 3.01; O 3.13 -0.39 1.09; Al -0.13 -2.31 2.51; O -2.54 -2.14 -0.88; O 0.37 0.34 -3.53; O -1.82 -0.97 -2.95"}, "highest_top": {"distance_from_the_lowest_site_Å": 1.2, "film's_bonds_changed_since_then": {"broken": {"Al–O": 5}, "made": {"Al–O": 2}}, "neighbours_Å": "O 1.93, O 1.96, O 2.15, O 2.15, O 2.19, Al 2.59", "guest's_Bader_charge_e": 2.14, "cell's_moment_μB": 0.0, "guest's_Hirshfeld_moment_μB": 0.22, "highest_filled_level": {"over_the_film's_valence_edge_eV": -0.21, "share_on_the_guest": 0.5}, "lowest_empty_level": {"over_the_film's_valence_edge_eV": 1.25, "share_on_the_guest": 0.54}, "film's_strain_energy_eV": 10.3, "atoms_within_3.6_Å_of_the_guest_xyz": "O 0.90 -1.59 0.64; O -0.54 0.63 -1.78; O 0.88 1.95 -0.16; O -0.72 -0.28 2.01; O -1.36 -1.44 -0.92; Al 1.44 0.14 -2.14; Si -1.64 -0.48 -2.30; O -1.44 2.67 0.51; O 1.28 1.34 2.70; Si -0.21 0.81 3.18; Si -0.17 3.28 -0.23; O 2.85 0.95 -1.45; Al 1.07 -2.54 2.10; Al -1.62 -1.75 2.56; Si -1.87 -2.96 -0.39"}, "hops": [{"top_eV": 3.96, "neighbours_at_the_top_Å": "O 1.93, O 1.96, O 2.15, O 2.15, O 2.19, Al 2.59", "next_site_eV": 2.1, "neighbours_there_Å": "O 1.90, O 2.11, O 2.15, O 2.15, O 2.21, O 2.67, O 2.89", "guest_moves_Å": 2.2, "film's_largest_move_Å": 2.1, "lesser_sites_passed": 3}, {"top_eV": 3.06, "neighbours_at_the_top_Å": "O 1.98, O 2.05, O 2.31, O 2.31, O 2.35, O 2.44, O 2.90", "next_site_eV": 2.67, "neighbours_there_Å": "O 2.00, O 2.17, O 2.22, O 2.25, O 2.38, O 2.44, O 2.63", "guest_moves_Å": 1.8, "film's_largest_move_Å": 0.8, "lesser_sites_passed": 1}, {"top_eV": 2.45, "neighbours_at_the_top_Å": "O 2.00, O 2.12, O 2.13, O 2.31, O 2.35, O 2.65, O 2.68", "next_site_eV": 1.27, "neighbours_there_Å": "O 2.02, O 2.11, O 2.11, O 2.14, O 2.23, O 2.36", "guest_moves_Å": 1.4, "film's_largest_move_Å": 0.6}, {"top_eV": 3.07, "neighbours_at_the_top_Å": "O 2.01, O 2.05, O 2.14, O 2.17, O 2.20, O 2.86, O 2.96", "next_site_eV": 1.28, "neighbours_there_Å": "O 1.78, O 1.81, O 2.18, O 2.23, Si 2.51", "guest_moves_Å": 1.7, "film's_largest_move_Å": 1.3, "lesser_sites_passed": 1}, {"top_eV": 3.31, "neighbours_at_the_top_Å": "O 1.79, O 2.08, O 2.23, O 2.35, O 2.90, O 2.95", "next_site_eV": 0.98, "neighbours_there_Å": "O 2.00, O 2.02, O 2.14, O 2.20, O 2.26, O 2.37", "guest_moves_Å": 2.4, "film's_largest_move_Å": 1.3}, {"top_eV": 3.81, "neighbours_at_the_top_Å": "O 1.92, O 2.13, O 2.18, O 2.21, O 2.31", "next_site_eV": 2.9, "neighbours_there_Å": "O 1.95, O 2.02, O 2.03, O 2.11, O 2.28, O 2.52, Al 2.66", "guest_moves_Å": 3.2, "film's_largest_move_Å": 1.3, "lesser_sites_passed": 3}], "film's_bonds_changed_at_the_end": {"broken": {"Al–O": 10, "Si–O": 1}, "made": {"Al–O": 9, "Si–O": 1}}, "lasting_change_in_the_film_eV": 0.0}}}, "doubts": ["Some of these results are doubtful; see the notes after them."], "notes_on_the_results": {"doubts": ["At the highest top in cell 1, the state in PBEsol has a moment of about 0 μB, but the structure was found with 2."]}, "run_times": ["further relaxations at one charge, in r²SCAN at the searches' cutoff, in our DFT code, 2 runs (113 atoms): 98 to 148 s each on one H100.", "a stretch of the search for hops, in r²SCAN at the searches' cutoff, in our DFT code, 5 runs (113 atoms): 349 to 1,470 s each on one H100.", "searches for saddles and their ends with a learned potential, and not DFT, 4 runs (113 atoms): 273 to 578 s each on one shared H100.", "saddles from proposed paths, in r²SCAN at the searches' cutoff, in our DFT code, 2 runs (113 atoms): 137 to 271 s each on one H100.", "bands that could complete a lower chain, in r²SCAN at the searches' cutoff, in our DFT code, 2 runs (113 atoms): 72 to 73 s each on one H100.", "single points in r²SCAN, with the search for lower states, in our DFT code, 7 runs (112 to 113 atoms): 98 to 1,426 s each on 8 vCPUs (AMD EPYC 9755).", "single points in r²SCAN, then r²SCAN+rVV10, then PBEsol, with the search for lower states, in our DFT code, 5 runs (113 atoms): 230 to 672 s each on 8 vCPUs (AMD EPYC 9755).", "single points in HSE06, then DD-PBE0, with the search for lower states, in our DFT code, 4 runs (113 atoms): 34 to 74 s each on one H100.", "relaxations of the film with the guest taken out, in r²SCAN at the searches' cutoff, in our DFT code, 2 runs (112 atoms): 454 to 492 s each on 4 vCPUs (AMD EPYC 9755).", "single points in HSE06, then DD-PBE0, with the search for lower states, in our DFT code (113 atoms): 1,050 s on 16 vCPUs (AMD EPYC 9755)."]}